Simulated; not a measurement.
{"formula": "CsCd2Zn2As3", "space_group": "P4mm", "property": "effective masses", "method": {"name": "r²SCAN+rVV10 without spin–orbit coupling or phonons, as the bare bands' conductivity masses, averaged over each edge's carriers at 300 K", "program": "The DFT code and BoltzTraP2 26.3.1"}, "notes": ["A carrier's mass is the harmonic mean over directions.", "The distance to the next band is the least at one k-point, among the states within 0.1 eV of the edge.", "Spin–orbit coupling splits a degenerate valence top, and can make the holes' density-of-states mass lighter.", "Values are capped at 50 mₑ. A heavier mass is only rough, and the interpolation's noise can make it far too light."], "caution": "Some of these results are doubtful; see the notes after them.", "structure": {"cell": {"a": 4.334, "c": 10.647}, "sites": [["Cs", "1a", 0, 0, 0], ["Cd", "2c", 0.5, 0, 0.3514], ["Zn", "2c", 0.5, 0, 0.6688], ["As", "1a", 0, 0, 0.5263], ["As", "1b", 0.5, 0.5, 0.2044], ["As", "1b", 0.5, 0.5, 0.7899]], "relaxed_in": "r²SCAN+rVV10", "starting_structure": "a calculated one from the Open Quantum Materials Database"}, "values": {"electron_mass_mₑ": 0.22, "electron_masses_by_direction_mₑ": {"in the ab plane": 0.15, "along c": "over 50"}, "electron_density_of_states_mass_mₑ": 0.61, "effective_density_of_conduction_states_at_300_K_per_cm3": 1.2e+19, "conduction_bottom_at": "Γ", "distance_to_the_next_conduction_band_eV": 0.82, "hole_mass_mₑ": 0.64, "hole_masses_by_direction_mₑ": {"in the ab plane": 0.45, "along c": 3.9}, "hole_density_of_states_mass_mₑ": 1.6, "effective_density_of_valence_states_at_300_K_per_cm3": 5.3e+19, "valence_top_at": "Γ", "distance_to_the_next_valence_band_eV": 0.0}, "ground_state": {"method": "r²SCAN+rVV10", "program": "dft", "energy_above_hull_meV_per_atom": 21, "magnetic_order": "none"}, "notes_on_the_results": {"notes": ["Electrons, whose edge lies at Γ: 0.15 mₑ in the ab plane and 87 along c, with a harmonic mean of 0.22. Their density-of-states mass, with all bands and valleys, is 0.61 mₑ. At the edge's own wavevector, the next band lies 0.83 eV higher. Among the states within 0.1 eV of the edge, that vertical distance falls to about 0.82 eV.", "Two bands meet at the valence top, to within 5 meV.", "The gap of these bands, 0.16 eV, is well under HSE06's with spin–orbit coupling, 0.43, so a light band's mass is probably too light.", "The remaining notes are on the crystal's structure and ground state.", "In r²SCAN+rVV10, a gap as narrow as this crystal's is often half the real one, or less."], "on_the_method": {"known_error": "These bands' gap is far from HSE06's, which our tests don't cover, and a light band's mass can then be off by a factor of two or more."}}, "run_times": {"this_property": ["r²SCAN+rVV10 single point with band energies, 2 runs (8 atoms, 100 k-points): 14 s (bands at 1 k-point) and 18 s (bands at 40 k-points) on 4 vCPUs (Intel Xeon).", "r²SCAN+rVV10 single point with band energies, 5 runs (8 atoms, 100 k-points): from 8 s (bands at 91 k-points) to 22 s (bands at 320 k-points) on 16 vCPUs (Intel Xeon), summing to 85 s.", "BoltzTraP2, band interpolation and Boltzmann transport (8 atoms, 4 bands, 600 irreducible k-points): 15 s on 4 vCPUs (AMD EPYC).", "Together these used 26 vCPU-minutes."]}}